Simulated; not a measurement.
{"formula": "LiTl2TiBr6", "space_group": "C2/m", "property": "band gap", "method": {"name": "HSE06, without phonons or spin–orbit coupling, but for the values that name the coupling", "program": "dft", "known_error": "In our tests on 44 magnetic insulators of 3d metals, HSE06 missed the measured gap, mostly an edge of absorption, by 0.7 eV on average, and was usually too wide."}, "notes": ["Whether the gap is direct is judged in the zone of the magnetic cell, which is twice as large as the crystal's primitive cell and folds its bands.", "HSE06 can hold up moments and open a false gap in a compound that is really a metal, as many with one d electron or a mixed valence are.", "That is with the moments along c, and is only an estimate, since a magnet's band edges may be other states in the two methods.", "The remaining notes are on the crystal's structure and ground state.", "The crystal's structure is within 0.1 Å of space group I4/m.", "r²SCAN+U+rVV10 can choose the wrong magnetic order, or give one to a crystal that really has none.", "A U can give moments to a compound with one d electron that really has none, as it does the metal SrVO₃, and VO₂, whose ions really pair.", "With a U, an order of the d orbitals can distort a crystal far more than it really does."], "caution": "The crystal's structure or ground state is in some doubt; see the notes after the results.", "structure": {"cell": {"a": 10.154, "b": 10.896, "c": 7.166, "beta": 134.84}, "sites": [["Li", "2a", 0, 0, 0], ["Tl", "4h", 0, 0.2504, 0.5], ["Ti", "2b", 0, 0.5, 0], ["Br", "4g", 0, 0.2591, 0], ["Br", "4i", 0.1978, 0, 0.888], ["Br", "4i", 0.3073, 0, 0.5049]], "relaxed_in": "r²SCAN+U+rVV10 (U = 1.4 eV on Ti)", "starting_structure": "a calculated one from the Alexandria database"}, "values": {"band_gap_eV": 2.43, "gap_type": "indirect", "least_direct_gap_eV": 2.63, "band_gap_with_spin_orbit_eV": 2.42, "sizes_of_the_largest_moments_within_atomic_spheres_μB": {"Ti": 0.86}}, "ground_state": {"method": "r²SCAN+U+rVV10", "program": "dft", "energy_above_hull_meV_per_atom": 0, "band_gap_eV": 1.55, "band_gap_with_spin_orbit_eV": 1.54, "magnetic_order": "antiferromagnetic", "kind_of_order_is_decided_in_this_method": false}, "notes_on_the_results": {"notes": ["The gap with spin–orbit coupling is HSE06's, less the 0.01 eV that the coupling takes from the gap in r²SCAN+U+rVV10 on this structure.", "The remaining notes are on the crystal's structure and ground state.", "The crystal's relaxation began in space group R3 with 10 atoms in the primitive cell, and didn't keep that symmetry, though it ended within 0.03 Å of some that it had lacked.", "The magnetic order is undecided, since the lowest states are too close to rank with confidence. The spins lie 7.2 Å or more apart and hardly couple, so they would be paramagnetic at all but the lowest temperatures."]}, "run_times": {"this_property": ["HSE06 single point with band energies (20 atoms, 18 k-points, bands at 7 k-points, spin-polarised): 2.8 min on 32 vCPUs (Intel Xeon)."]}}